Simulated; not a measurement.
{"formula": "La2Mo2O9", "space_group": "P1", "property": "Seebeck coefficient against doping and temperature", "of": {"carriers": "electrons"}, "method": {"name": "Boltzmann equation at a constant relaxation time, on r²SCAN's bands with spin–orbit coupling", "program": "The DFT code and BoltzTraP2 26.3.1", "known_error": "In our only tests with gaps over 1 eV in r²SCAN, on three oxides and TiCoSb, whose gaps reach 2.2 eV, it fell short of all 14 measured coefficients, typically by a third."}, "notes": ["BoltzTraP2 interpolated the bands from 132 k-points that symmetry leaves distinct, and misses further points near the edges by about 1 meV.", "Each mass is that of one parabolic band with as many electrons and the same conductivity or Seebeck coefficient.", "The values without an axis are for grains of all orientations side by side. In so low a symmetry the axes are the conductivity's principal ones, which are found anew at each doping and temperature.", "While one sign of carrier conducts, the coefficient depends on how the relaxation time changes with energy, and not on its length. The second set of values has scattering in proportion to the density of states, which in doped crystals missed measurements by more, nearly always falling short, and sometimes had the wrong sign.", "Doping only moves the Fermi level in the static crystal's bands, which is crude at 10²¹ per cm³. Phonon drag and polarons are left out, and whether the crystal can be so doped or so heated isn't calculated.", "The remaining notes are on the crystal's structure and ground state.", "In a wide-gap oxide of Ti, V, Nb, Ta, Mo or W, the gap in r²SCAN is typically 0 to 15% below the measured edge of absorption, by our tests."], "caution": "Some of these results are doubtful; see the notes after them.", "values": {"net_doping_per_cm3": [1e+18, 1e+19, 1e+20, 1e+21], "seebeck_coefficient_microvolt_per_K": {"300 K": [-721, -522, -323, -117], "600 K": [-769, -571, -372, -173], "900 K": [-814, -616, -418, -222]}, "seebeck_coefficient_with_scattering_by_density_of_states_microvolt_per_K": {"300 K": [-680, -481, -283, -88], "600 K": [-753, -555, -357, -162], "900 K": [-805, -607, -409, -216]}, "seebeck_coefficient_by_axis_microvolt_per_K": {"best conducting": {"300 K": [-715, -516, -317, -111], "600 K": [-763, -565, -366, -166], "900 K": [-812, -613, -415, -221]}, "second": {"300 K": [-723, -525, -326, -119], "600 K": [-771, -573, -374, -175], "900 K": [-812, -614, -415, -218]}, "third": {"300 K": [-733, -535, -335, -125], "600 K": [-780, -582, -383, -185], "900 K": [-825, -627, -429, -233]}}, "conductivity_over_relaxation_time_1e18_per_ohm_m_s": {"300 K": [0.0011, 0.011, 0.11, 0.86], "600 K": [0.00057, 0.0057, 0.056, 0.48], "900 K": [0.0004, 0.004, 0.039, 0.36]}, "conductivity_over_relaxation_time_by_axis_1e18_per_ohm_m_s": {"best conducting": {"300 K": [0.0017, 0.017, 0.16, 1.2], "600 K": [0.00079, 0.0079, 0.078, 0.65], "900 K": [0.00054, 0.0054, 0.053, 0.48]}, "second": {"300 K": [0.0012, 0.012, 0.12, 0.9], "600 K": [0.0006, 0.006, 0.059, 0.5], "900 K": [0.00042, 0.0042, 0.042, 0.38]}, "third": {"300 K": [0.00059, 0.0059, 0.057, 0.46], "600 K": [0.00032, 0.0032, 0.031, 0.27], "900 K": [0.00023, 0.0023, 0.023, 0.21]}}, "fermi_level_above_the_conduction_band_bottom_eV": {"300 K": [-0.18, -0.12, -0.06, 0.01], "600 K": [-0.4, -0.28, -0.17, -0.04], "900 K": [-0.64, -0.46, -0.28, -0.09]}, "conductivity_mass_in_electron_masses": {"300 K": [25, 25, 25, 33], "600 K": [50, 50, 50, 59], "900 K": [71, 71, 71, 79]}, "seebeck_mass_in_electron_masses": {"300 K": [5.8, 5.8, 5.7, 4.3], "600 K": [4.2, 4.2, 4.2, 3.8], "900 K": [4.0, 4.0, 4.0, 3.9]}, "highest_power_factor_over_relaxation_time_1e10_W_per_m_K2_s": {"300 K": 1.7, "600 K": 1.5, "900 K": 1.8}, "doping_at_that_power_factor_per_cm3": {"300 K": 4e+20, "600 K": 7e+20, "900 K": 1e+21}, "seebeck_coefficient_at_that_power_factor_microvolt_per_K": {"300 K": -198, "600 K": -199, "900 K": -222}, "gap_of_these_bands_eV": 3.4}, "structure": {"cell": {"a": 7.177, "b": 7.218, "c": 7.234, "alpha": 92.16, "beta": 91.44, "gamma": 90.25}, "sites": [["La", "1a", 0, 0, 0], ["La", "1a", 0.1788, 0.3116, 0.5004], ["La", "1a", 0.5089, 0.7889, 0.7454], ["La", "1a", 0.7367, 0.5184, 0.1749], ["Mo", "1a", 0.1838, 0.4555, 0.9768], ["Mo", "1a", 0.54, 0.9807, 0.1941], ["Mo", "1a", 0.6447, 0.3268, 0.638], ["Mo", "1a", 0.986, 0.8391, 0.5221], ["O", "1a", 0.0073, 0.9789, 0.3311], ["O", "1a", 0.0354, 0.6508, 0.0186], ["O", "1a", 0.057, 0.3222, 0.1623], ["O", "1a", 0.1034, 0.249, 0.8216], ["O", "1a", 0.1936, 0.8891, 0.6456], ["O", "1a", 0.2786, 0.5353, 0.7508], ["O", "1a", 0.3507, 0.9228, 0.0248], ["O", "1a", 0.3937, 0.1151, 0.3419], ["O", "1a", 0.3989, 0.4774, 0.0993], ["O", "1a", 0.5012, 0.1459, 0.7082], ["O", "1a", 0.5233, 0.4684, 0.4791], ["O", "1a", 0.6243, 0.8214, 0.3707], ["O", "1a", 0.6901, 0.8085, 0.0246], ["O", "1a", 0.6962, 0.1609, 0.1262], ["O", "1a", 0.7061, 0.4787, 0.8285], ["O", "1a", 0.8261, 0.9038, 0.697], ["O", "1a", 0.8424, 0.2508, 0.5217], ["O", "1a", 0.974, 0.6017, 0.4476]], "relaxed_in": "r²SCAN", "starting_structure": "a calculated one from the Alexandria database"}, "ground_state": {"method": "r²SCAN", "program": "dft", "energy_above_hull_meV_per_atom": 22, "magnetic_order": "none"}, "notes_on_the_results": {"notes": ["The electrons are so heavy that they may hop rather than move in bands, which the calculation assumes.", "The bands have a gap of 3.40 eV, against a gap of 3.41 eV without spin–orbit coupling. r²SCAN puts empty f bands too low and filled ones too high, so these results would be unreliable if the narrow f bands of La lay near a band edge, which this calculation doesn't tell.", "Within 0.3 eV of their bottom, the conduction bands have minima at the zone-boundary point k = (0.5, 0.5, −0.5) (one valley), at Γ (one valley, 0.13 eV higher), at the zone-boundary point k = (0, 0.5, 0) (one valley, in one spin–orbit branch, 0.15 eV higher) and at Γ (one valley, 0.20 eV higher). Here k is in the reciprocal axes of the conventional cell. Valleys with a barrier of under 15 meV between them count as one. Where the coupling parts the spins, a valley that is named for a point may lie beside it.", "The highest power factor is sought among the dopings of 10¹⁷ to 10²¹ per cm³ that give the coefficient the carriers' own sign, and leave the Fermi level within 0.5 eV of the gap. At 900 K it is still rising at one of those limits.", "The remaining notes are on the crystal's structure and ground state.", "Another structure of this formula, one built by analogy in space group P-1, lies 22 meV per atom below the crystal."]}, "run_times": {"this_property": ["r²SCAN+SOC single point with band energies, 2 runs (26 atoms, 36 k-points): 2.2 min (bands at 56 k-points) and 4.7 min (bands at 112 k-points) on 16 vCPUs (Intel Xeon).", "BoltzTraP2, band interpolation and Boltzmann transport (26 atoms, 46 bands, 132 irreducible k-points): 10 s on 4 vCPUs (AMD EPYC).", "BoltzTraP2, band interpolation and search for valleys (26 atoms, 46 bands, 132 irreducible k-points): 4 s on 4 vCPUs (AMD EPYC).", "Together these used 1.9 vCPU-hours."]}}